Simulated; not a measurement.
{"formula": "TaRhP", "space_group": "P-62m", "property": "optical response and colour of a metal", "method": {"name": "r²SCAN", "program": "dft", "known_error": "In our tests on 21 metals, its reflectance near 633 nm missed the measured one by 4 percentage points in the median, but by 19 to 28 in copper, TiN and AuAl₂, and in an earlier test by 38 in VN."}, "notes": ["The spectrum is that of independent particles, without local fields or spin–orbit coupling. The free electrons' damping isn't calculated, but taken as 0.1 eV. The transitions between bands are smeared by 0.1 eV, and their lifetimes, which would smooth peaks and dips, are left out.", "A reflectance is a flat surface's at normal incidence, and the colour is that of its mirror reflection in daylight. They and ε are means over polarisations. The film is free-standing and has that mean ε, and the sunlight is AM1.5G. The sphere is far smaller than the wavelength, and a value for a range is a mean over photon energy. The dip is the lowest clear local minimum from 390 to 750 nm, and its place is only rough.", "The lowest plasmon is taken as the first energy at which ε₁ rises through zero with an ε₂ under 2, or under 5 if that zero is sharp. The strongest peak of energy loss can lie far higher. Over 8 eV ε₁ often grazes zero, so the plasmon can be many eV wide, and another zero could have counted. Its energy hasn't been tested against measurement."], "caution": "The crystal's structure or ground state is in some doubt; see the notes after the results.", "structure": {"cell": {"a": 6.239, "c": 3.791}, "sites": [["Ta", "3f", 0.4018, 0, 0], ["Rh", "3g", 0.7307, 0, 0.5], ["P", "1a", 0, 0, 0], ["P", "2d", "1/3", "2/3", 0.5]], "relaxed_in": "r²SCAN", "starting_structure": "a calculated one from the Open Quantum Materials Database"}, "values": {"unscreened_plasma_energy_of_free_electrons_eV": 2.26, "least_unscreened_plasma_energy_over_polarisations_eV": 2.03, "polarisation_of_plasmon_and_onset": "along c", "lowest_plasmon_eV": 22.63, "interband_onset_eV": null, "reflectance_percent": {"450 nm": 45, "550 nm": 53, "633 nm": 50, "650 nm": 50}, "permittivity_at_633_nm": {"ε1": 9.2, "ε2": 20}, "dip_in_reflectance": {"wavelength_nm": 420, "reflectance_percent": 44}, "interband_ε2": {"0.5 eV": 65, "0.75 eV": 44, "1 eV": 32, "1.25 eV": 33, "1.5 eV": 28, "2 eV": 21, "3 eV": 15, "5 eV": 12}, "colour_CIELAB": {"L*": 77, "a*": -1, "b*": 7, "C*": 7}, "sunlight_absorbed_by_an_opaque_piece_percent": 46, "daylight_through_a_10_nm_film_percent": 21, "width_of_hyperbolic_range_eV": 0.0, "absorption_of_a_small_sphere_in_water_um2_per_um3": {"400 to 700 nm": 12, "700 to 1350 nm": 4.2}, "mean_interband_ε2_from_800_to_2500_nm": 39}, "ground_state": {"method": "r²SCAN", "program": "dft", "energy_above_hull_meV_per_atom": 46, "magnetic_order": "none"}, "notes_on_the_results": {"notes": ["The free electrons' plasma energy is 2.26 eV (2.0 across c and 2.7 along c). The plasmon is given for light polarised along c, where the crystal conducts best. That polarisation's ε₁ first rises through zero at 0.30 eV, but with an ε₂ of 59 that is too damped to count as a plasmon. The lowest zero that is sharp, or has little loss, is the plasmon at 22.63 eV.", "For light polarised along c, the ε₂ of the transitions between bands is already over 1 at 0.3 eV, the lowest energy that is looked at, so no onset is given. A clear window, in which it stays under 1 just above the plasmon, is looked for only where the plasmon lies under 5 eV.", "The absorption of a small sphere of it in water has no strong, clear peak between 0.5 and 5 eV, but rises to 44 μm² per μm³ by 5 eV. The sphere's plasmon needs ε₁ near −3.5 and a small ε₂.", "From 5.31 eV to 6.03 eV, ε₁ is negative for one polarisation and positive for another, and that is the widest of several such stretches. But to count as hyperbolic it has to be larger in size than ε₂ in both, and no such range is 0.05 eV wide. Within that stretch it comes nearest at 5.37 eV, where ε is −1.0 + 9.5i across c and 0.77 + 7.4i along c.", "The remaining notes are on the crystal's structure and ground state.", "Another structure of this formula, one from the Materials Project in space group Pnma, lies 14 meV per atom below the crystal."]}, "run_times": {"this_property": ["r²SCAN single point with independent-particle optics (9 atoms, 588 k-points, 123 bands, k·p interpolation between the k-points): 1.7 min on 4 vCPUs (Intel Xeon)."]}}